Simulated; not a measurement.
{"material": "amorphous Hf₀.₇Sm₀.₃O₁.₈₅ on GaN", "family": "amorphous insulators on GaN and silicon carbide", "design": {"channel": "GaN", "host": "Hf", "guest": "Sm", "share": 0.3, "nitrogen": 0}, "what": "one cell of amorphous Hf₀.₇Sm₀.₃O₁.₈₅", "formula": "Hf24Sm10O63", "method": "Quenched from the melt with the learned potential PET-MAD, which also gave the vibrations, and relaxed with its cell in r²SCAN (our DFT code). The gap with vibrations is from one snapshot, so its difference from the gap at rest is noisy. A gap is at Γ. It passes over one filled level for every 20 anions, and up to as many empty ones that are spread over fewer than ten atoms. The optical permittivity is from r²SCAN in VASP.", "check_against_measurements": {"summary": "Barriers for holes were compared with 18 photoemission values from three groups, mostly of simple oxides on GaN. A change of insulator within one group's values was 0.63 eV off, against 1.03 eV for predicting no change, but among the metal oxides alone it was hardly better than predicting no change. Barriers for electrons failed the same check (1.6 eV off, no better than no change), and oxynitrides, the interface's own dipole and the other properties are unchecked.", "properties": {"barrier for holes": {"bar": "missed, with an error in a change of 0.63 eV, where 0.5 was allowed and predicting no change gives 1.03", "least_change_taken_as_resolved": "0.65 eV"}}, "failed": {"barrier for electrons": "an error in a change of 1.63 eV, against a bar of 0.50 and 1.60 for predicting no change"}}, "known_limit": "Against 12 measured cases on GaN and SiC, ten of this method's conduction edges were within about 0.8 eV, as often high as low. MgO's was about 3 eV too low, and that of an oxide of Al and Ti 1.5 eV too high. So a change in the barrier for electrons between insulators was no better than predicting none. Where our DFT code holds a lanthanide's 4f shell in the core, it uses pslibrary's PAW files with an added f projector. That projector was set by agreement with VASP, so a repeat in VASP isn't wholly independent.", "caveats": ["The learned potential treated Sm as Y. DFT has Sm with its 4f shell in the core, so the edges leave out any 4f levels.", "By our own rule, a cell is partly crystallised if its cations' strongest Bragg peak is over half a perfect crystal's. Glassy ones have 0.15 to 0.4 of it, and some lie between.", "The hybrid's gaps of these glasses can miss those of real films by about 2 eV either way. Silica's is 9.9 eV against a measured 8.9 (Afanas'ev and Stesmans, 2000), and MgO's barriers on GaN are 2.3 eV for holes and 0.1 for electrons, against a measured 1.2 and 2.8 (Supardan and colleagues, 2019)."], "quench_ps": 14.1, "partly_crystallised": false, "density_g_cm3": 8.398, "optical_permittivity_zz": 4.03, "gap_ev": {"r2scan": 4.463, "hse06": 5.47, "dielectric_dependent_pbe0": 6.202, "dielectric_dependent_pbe0_with_vibrations": 5.924}, "cations": {"Hf": {"anions_around": 6.125, "median_bond_angstrom": 2.104}, "Sm": {"anions_around": 7.1, "median_bond_angstrom": 2.389}}, "largest_force_left_ev_angstrom": 0.034, "structure_from_learned_potential": {"lattice_angstrom": [[10.98, 0.0, 0.0], [0.0, 10.98, 0.0], [0.0, 0.0, 10.98]], "sites_fractional": [["O", 0.8458, 0.9025, 0.4721], ["O", 0.7183, 0.3235, 0.6191], ["O", 0.2026, 0.3043, 0.2271], ["O", 0.4134, 0.1381, 0.929], ["Hf", 0.4029, 0.6813, 0.2148], ["O", 0.3965, 0.2487, 0.4673], ["O", 0.2387, 0.055, 0.1808], ["Hf", 0.2768, 0.0441, 0.8259], ["Hf", 0.591, 0.8647, 0.3306], ["O", 0.5003, 0.693, 0.6978], ["O", 0.3148, 0.7927, 0.5601], ["Hf", 0.7185, 0.0941, 0.0666], ["O", 0.6777, 0.4833, 0.1824], ["O", 0.3848, 0.5994, 0.8827], ["O", 0.2445, 0.5874, 0.0925], ["Hf", 0.5354, 0.3295, 0.5666], ["O", 0.9768, 0.9572, 0.6648], ["O", 0.8856, 0.0289, 0.0551], ["Hf", 0.1663, 0.9105, 0.2944], ["Sm", 0.0547, 0.1396, 0.1268], ["O", 0.0493, 0.5086, 0.2321], ["O", 0.9227, 0.3035, 0.3011], ["Sm", 0.0267, 0.9059, 0.9238], ["O", 0.1918, 0.6124, 0.7028], ["Sm", 0.6064, 0.5341, 0.9982], ["Hf", 0.8123, 0.3144, 0.4567], ["Sm", 0.8728, 0.4219, 0.1348], ["O", 0.8382, 0.5137, 0.7251], ["Hf", 0.302, 0.4174, 0.1194], ["O", 0.1542, 0.2221, 0.4389], ["O", 0.9953, 0.7514, 0.3028], ["O", 0.4468, 0.1909, 0.2062], ["O", 0.2704, 0.0752, 0.6304], ["Hf", 0.8886, 0.6127, 0.8908], ["Hf", 0.081, 0.3885, 0.364], ["Sm", 0.8615, 0.6743, 0.4299], ["Sm", 0.4766, 0.7772, 0.8813], ["O", 0.3699, 0.3967, 0.6508], ["Hf", 0.6489, 0.5911, 0.6932], ["O", 0.924, 0.4637, 0.4776], ["O", 0.0873, 0.3354, 0.6673], ["Sm", 0.8717, 0.8938, 0.2265], ["Hf", 0.575, 0.0706, 0.8125], ["Hf", 0.077, 0.2895, 0.8629], ["Hf", 0.2083, 0.5805, 0.8883], ["O", 0.2454, 0.2292, 0.7882], ["O", 0.1686, 0.4822, 0.4937], ["O", 0.7011, 0.9671, 0.7396], ["O", 0.4379, 0.9539, 0.7501], ["O", 0.3381, 0.9135, 0.9709], ["O", 0.4141, 0.4881, 0.2492], ["O", 0.7364, 0.7611, 0.3007], ["O", 0.5541, 0.9519, 0.4825], ["O", 0.5571, 0.5092, 0.5495], ["O", 0.0096, 0.3064, 0.0375], ["Hf", 0.3069, 0.1716, 0.3279], ["Hf", 0.0359, 0.5126, 0.6397], ["O", 0.4708, 0.3817, 0.0461], ["O", 0.5137, 0.2051, 0.7046], ["Sm", 0.3751, 0.6029, 0.5691], ["O", 0.593, 0.4361, 0.804], ["O", 0.6881, 0.6652, 0.8663], ["O", 0.8969, 0.7853, 0.8204], ["O", 0.6332, 0.3108, 0.3963], ["O", 0.1174, 0.9089, 0.4679], ["O", 0.8905, 0.1769, 0.5218], ["O", 0.7376, 0.7127, 0.5884], ["O", 0.7947, 0.4494, 0.9506], ["O", 0.2376, 0.3998, 0.9428], ["O", 0.9025, 0.6247, 0.0765], ["O", 0.5834, 0.988, 0.9894], ["O", 0.9824, 0.6844, 0.5887], ["O", 0.0624, 0.8725, 0.1214], ["O", 0.178, 0.8929, 0.802], ["O", 0.6847, 0.1943, 0.9006], ["O", 0.484, 0.7128, 0.3701], ["Hf", 0.5712, 0.3455, 0.224], ["Hf", 0.2439, 0.2643, 0.6026], ["O", 0.71, 0.252, 0.1497], ["O", 0.4549, 0.8851, 0.2048], ["O", 0.0067, 0.0299, 0.2994], ["Hf", 0.975, 0.024, 0.4911], ["O", 0.1185, 0.1003, 0.9346], ["Hf", 0.4144, 0.0203, 0.0885], ["Hf", 0.0764, 0.6763, 0.1487], ["Sm", 0.1294, 0.8059, 0.6358], ["Hf", 0.7673, 0.3369, 0.8016], ["O", 0.2337, 0.7476, 0.2543], ["O", 0.5094, 0.6917, 0.0698], ["O", 0.0366, 0.4922, 0.8401], ["O", 0.6915, 0.9924, 0.2197], ["Hf", 0.8193, 0.8587, 0.6663], ["O", 0.9156, 0.2424, 0.8078], ["O", 0.3148, 0.0013, 0.3897], ["Sm", 0.4183, 0.3332, 0.8485], ["Hf", 0.3917, 0.9509, 0.5574], ["O", 0.0833, 0.7, 0.9527]]}, "structure_after_r2scan": {"lattice_angstrom": [[10.964, -0.038, 0.09], [-0.038, 11.154, 0.114], [0.09, 0.114, 10.989]], "sites_fractional": [["O", 0.8678, 0.9175, 0.4698], ["O", 0.7235, 0.322, 0.6171], ["O", 0.2085, 0.294, 0.2323], ["O", 0.4127, 0.1408, 0.9293], ["Hf", 0.3882, 0.6862, 0.2151], ["O", 0.3961, 0.2592, 0.4623], ["O", 0.2466, 0.0591, 0.1791], ["Hf", 0.2748, 0.0523, 0.8249], ["Hf", 0.5725, 0.8689, 0.3336], ["O", 0.508, 0.699, 0.6954], ["O", 0.317, 0.8015, 0.5762], ["Hf", 0.7165, 0.0889, 0.0686], ["O", 0.6732, 0.4764, 0.1888], ["O", 0.3863, 0.595, 0.8777], ["O", 0.2452, 0.6084, 0.0809], ["Hf", 0.5395, 0.3366, 0.5657], ["O", 0.9868, 0.9693, 0.6633], ["O", 0.8831, 0.028, 0.0627], ["Hf", 0.1841, 0.9122, 0.2916], ["Sm", 0.0569, 0.1411, 0.1299], ["O", 0.0847, 0.4935, 0.2201], ["O", 0.9301, 0.291, 0.2973], ["Sm", 0.021, 0.9071, 0.9208], ["O", 0.193, 0.6031, 0.6969], ["Sm", 0.6021, 0.5393, 0.0044], ["Hf", 0.811, 0.2976, 0.4542], ["Sm", 0.8749, 0.4199, 0.1327], ["O", 0.8415, 0.5141, 0.7179], ["Hf", 0.2794, 0.4355, 0.1314], ["O", 0.1464, 0.2053, 0.4459], ["O", 0.9589, 0.7126, 0.2885], ["O", 0.459, 0.1753, 0.2116], ["O", 0.2689, 0.0847, 0.6303], ["Hf", 0.8922, 0.614, 0.8822], ["Hf", 0.0833, 0.375, 0.362], ["Sm", 0.8361, 0.6417, 0.4339], ["Sm", 0.4741, 0.7852, 0.8806], ["O", 0.378, 0.4027, 0.6457], ["Hf", 0.6548, 0.5999, 0.6978], ["O", 0.9295, 0.4405, 0.4732], ["O", 0.0791, 0.3248, 0.6687], ["Sm", 0.8697, 0.8945, 0.2562], ["Hf", 0.5772, 0.0789, 0.8117], ["Hf", 0.0763, 0.2905, 0.8616], ["Hf", 0.2071, 0.5808, 0.8853], ["O", 0.249, 0.2397, 0.7859], ["O", 0.1769, 0.4486, 0.4978], ["O", 0.7047, 0.9778, 0.7401], ["O", 0.4399, 0.9654, 0.7512], ["O", 0.3329, 0.9206, 0.9709], ["O", 0.3848, 0.5053, 0.2583], ["O", 0.7165, 0.7693, 0.3253], ["O", 0.5523, 0.951, 0.4878], ["O", 0.5793, 0.515, 0.5488], ["O", 0.0126, 0.3092, 0.0349], ["Hf", 0.3146, 0.1701, 0.3297], ["Hf", 0.0379, 0.5029, 0.6354], ["O", 0.4571, 0.3853, 0.0671], ["O", 0.5176, 0.2118, 0.7029], ["Sm", 0.3856, 0.6112, 0.5577], ["O", 0.5974, 0.4426, 0.8044], ["O", 0.6984, 0.6679, 0.8678], ["O", 0.9101, 0.7817, 0.7922], ["O", 0.6332, 0.3074, 0.3958], ["O", 0.1217, 0.8965, 0.4606], ["O", 0.8725, 0.1533, 0.5134], ["O", 0.7465, 0.726, 0.5979], ["O", 0.7948, 0.4507, 0.9459], ["O", 0.231, 0.4067, 0.9499], ["O", 0.9058, 0.6165, 0.0679], ["O", 0.583, 0.9878, 0.9865], ["O", 0.9934, 0.6596, 0.5597], ["O", 0.0656, 0.8663, 0.1298], ["O", 0.1814, 0.9009, 0.7997], ["O", 0.6798, 0.1992, 0.9044], ["O", 0.4658, 0.7159, 0.3746], ["Hf", 0.5728, 0.3309, 0.2207], ["Hf", 0.2441, 0.2767, 0.6001], ["O", 0.7124, 0.2468, 0.1494], ["O", 0.4313, 0.8836, 0.2071], ["O", 0.0268, 0.0283, 0.3035], ["Hf", 0.0098, 0.042, 0.4938], ["O", 0.118, 0.1051, 0.9294], ["Hf", 0.4138, 0.0222, 0.0855], ["Hf", 0.0706, 0.6786, 0.1463], ["Sm", 0.1193, 0.7973, 0.6382], ["Hf", 0.7662, 0.34, 0.8017], ["O", 0.2176, 0.7398, 0.2667], ["O", 0.5037, 0.6987, 0.0732], ["O", 0.0373, 0.4907, 0.8352], ["O", 0.677, 0.99, 0.22], ["Hf", 0.8217, 0.8808, 0.6504], ["O", 0.9113, 0.2442, 0.8169], ["O", 0.3208, 0.0039, 0.3945], ["Sm", 0.417, 0.3418, 0.8561], ["Hf", 0.39, 0.9573, 0.567], ["O", 0.0779, 0.7005, 0.9425]]}, "run_times": ["r²SCAN and HSE06 on the channel's crystal in our DFT code (4 atoms): 11 s on 16 vCPUs (Intel Xeon).", "melt, quench and vibrations of the glass with PET-MAD, 6 runs (97 atoms): 1,700 to 1,896 s each on 4 vCPUs (AMD EPYC).", "r²SCAN relaxation of the glass in our DFT code, 6 runs (97 atoms): 146 to 876 s each on 16 vCPUs (AMD EPYC, Intel Xeon).", "levels of the glass in our DFT code, once with HSE06 and twice with dielectric-dependent PBE0, 6 runs (97 atoms): 410 to 712 s each on 16 vCPUs (AMD EPYC, Intel Xeon).", "melt and quench of the insulator on the channel with PET-MAD, 10 runs (274 atoms): 777 to 2,277 s each on 16 vCPUs (AMD EPYC, Intel Xeon).", "r²SCAN relaxation of the stack in our DFT code, 10 runs (364 atoms): 471 to 850 s each on 16 vCPUs (AMD EPYC, Intel Xeon)."]}